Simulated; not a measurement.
{"formula": "Ag2Te3S", "space_group": "Cc", "property": "orbital make-up of the electronic states", "method": {"name": "r²SCAN+rVV10, with Löwdin's projections of the states", "program": "our DFT code", "known_error": "In our tests on 61 crystals, our DFT code and VASP agreed within 0.05 eV on a centre and 1 point on a share nine times in ten, but another choice of orbitals often changes a share by 10 to 60% of itself, and typically moves a centre by 0.1 eV, or by 0.3 for an early metal's d and 0.7 for a metal's p."}, "notes": ["Our DFT code projects the states on free atoms' orbitals, made orthogonal by Löwdin's method, and our own script averages over energy, so counts and shares are approximate.", "A shell's centre is the mean energy of the middle 80% of its filled states, over all its element's atoms, and its marks are the means around their 10% and 90% points. Its count includes its share of the bonds, so a formally empty shell has one too.", "Energies are from the valence-band top, and states are counted down to −12 eV, or −17 for Te 5s, Te 5p and S 3p. A shell may have gaps between its marks, so its centre is a mean and needn't be a level. Weight in a distant band can pull a mark far out, and the centre too.", "The shares of the highest filled and the lowest empty state are means over any states that are degenerate with them. Those within 0.3 eV can differ, since a flatter band nearby can outweigh that state.", "The rest of the states lies in shells that aren't named, such as most elements' outer s, or in no orbital, as between the atoms. Most metals' empty p shells aren't projected on, so their neighbours' counts and shares take in part of that weight.", "These states are calculated without spin–orbit coupling, which would split Te 5p, and could mix or swap the make-up of the band edges.", "The remaining notes are on the crystal's structure and ground state.", "r²SCAN+rVV10 puts Cu's and Ag's filled d levels too high, so such a compound's gap is typically 0.6 to 1.1 eV too narrow, and can close."], "caution": "The crystal's structure or ground state is in some doubt; see the notes after the results.", "structure": {"cell": {"a": 7.32, "b": 12.256, "c": 8.227, "beta": 122.02}, "sites": [["Ag", "4a", 0, 0.0078, 0], ["Ag", "4a", -0.0483, 0.34, 0.4839], ["Te", "4a", 0.4309, 0.3541, 0.2042], ["Te", "4a", 0.4284, 0.3169, 0.723], ["Te", "4a", 0.4632, 0.1508, 0.4978], ["S", "4a", 0.4258, 0.0025, 0.1638]], "relaxed_in": "r²SCAN+rVV10", "starting_structure": "a calculated one from the Open Quantum Materials Database"}, "values": {"filled_shells": {"Ag 4d": {"electrons_per_atom": 9.8, "centre_eV": -4.29, "lower_mark_eV": -5.3, "upper_mark_eV": -2.9}, "Te 5s": {"electrons_per_atom": 1.9, "centre_eV": -11.75, "lower_mark_eV": -14.4, "upper_mark_eV": -6.9}, "Te 5p": {"electrons_per_atom": 4.1, "centre_eV": -3.59, "lower_mark_eV": -6.8, "upper_mark_eV": -1.0}, "S 3p": {"electrons_per_atom": 4.7, "centre_eV": -3.67, "lower_mark_eV": -6.3, "upper_mark_eV": -1.2}}, "shares_within_0.3_eV_of_the_valence_band_top_percent": {"Te 5p": 63, "Ag 4d": 15, "S 3p": 14, "Te 5s": 2, "the rest": 6}, "shares_within_0.3_eV_of_the_conduction_band_bottom_percent": {"Te 5p": 70, "S 3p": 7, "Ag 4d": 4, "Te 5s": 4, "the rest": 15}, "shares_of_the_highest_filled_state_percent": {"Te 5p": 69, "Ag 4d": 15, "S 3p": 9, "Te 5s": 1, "the rest": 5}, "shares_of_the_lowest_empty_state_percent": {"Te 5p": 66, "S 3p": 6, "Te 5s": 5, "Ag 4d": 3, "the rest": 19}}, "ground_state": {"method": "r²SCAN+rVV10", "program": "our DFT code", "energy_above_hull_meV_per_atom": 50, "magnetic_order": "none"}, "notes_on_the_results": {"notes": ["The remaining notes are on the crystal's structure and ground state.", "The crystal's relaxation moved far from the starting structure."]}, "run_times": {"this_property": ["Our DFT code, r²SCAN+rVV10 single point with density of states (12 atoms, 5×5×5 k-mesh, 800-point k-mesh for the density of states): 78 s on 16 vCPUs (AMD EPYC)."]}}